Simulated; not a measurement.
{"formula": "Pd8AgBi2", "space_group": "C2/m", "property": "electric field gradients and quadrupole couplings", "method": {"name": "r²SCAN", "program": "our DFT code", "known_error": "In our tests on 74 crystals, 83 quadrupole couplings of various elements lay typically 10% from the measured ones, and within 25% four times in five, though small ones can be far off."}, "notes": ["The gradients are for atoms at rest. Vzz is the tensor's principal value of largest size. A coupling is the size of eQVzz/h, for the isotope's tabulated quadrupole moment Q (Stone, IAEA, INDC(NDS)-0833, 2021, and for Bi arXiv:2503.19488). A site's number counts its element's sites in the structure's order. The gradients are calculated with harder PAW data than usual, which can change the gradients at elements other than Bi by about a tenth.", "Spin–orbit coupling is left out, which can move the gradients at and beside Bi. In our tests it moved some heavy elements' by next to nothing, and Bi's in Bi₂Se₃ by over half."], "caution": "Some of these results are doubtful; see the notes after them.", "structure": {"cell": {"a": 14.713, "b": 4.139, "c": 6.562, "beta": 109.99}, "sites": [["Pd", "4i", 0.0857, 0, 0.4529], ["Pd", "4i", 0.172, 0, 0.9138], ["Pd", "4i", 0.3596, 0, 0.808], ["Pd", "4i", 0.4637, 0, 0.2684], ["Ag", "2a", 0, 0, 0], ["Bi", "4i", 0.2892, 0, 0.3336]], "relaxed_in": "r²SCAN", "starting_structure": "a calculated one from the Alexandria database"}, "values": {"sites": {"Pd1": {"Vzz_1e21_V_per_m2": -4.13, "asymmetry": 0.38, "isotope": "105Pd", "quadrupole_coupling_size_MHz": 65.9, "highest_NQR_line_MHz": 19.3}, "Pd2": {"Vzz_1e21_V_per_m2": 3.35, "asymmetry": 0.44, "isotope": "105Pd", "quadrupole_coupling_size_MHz": 53.4, "highest_NQR_line_MHz": 15.5}, "Pd3": {"Vzz_1e21_V_per_m2": -3.3, "asymmetry": 0.91, "isotope": "105Pd", "quadrupole_coupling_size_MHz": 52.6, "highest_NQR_line_MHz": 14.1}, "Pd4": {"Vzz_1e21_V_per_m2": 3.06, "asymmetry": 0.67, "isotope": "105Pd", "quadrupole_coupling_size_MHz": 48.8, "highest_NQR_line_MHz": 13.6}, "Ag": {"Vzz_1e21_V_per_m2": -1.79, "asymmetry": 0.63}, "Bi": {"Vzz_1e21_V_per_m2": -14.2, "asymmetry": 0.43, "Vzz_axis": "towards a neighbouring Pd", "isotope": "209Bi", "quadrupole_coupling_size_MHz": 145, "highest_NQR_line_MHz": 23.7}}}, "ground_state": {"method": "r²SCAN", "program": "our DFT code", "energy_above_hull_meV_per_atom": 38, "magnetic_order": "none"}, "notes_on_the_results": {"notes": ["By Löwdin's projections, Bi's p orbital along the axis of Vzz holds 1.06 electrons, and the two across it 0.99 each on average. These counts move charge from anions to cations, so they compare only between sites with like neighbours, and to about 0.03 electron. In our tests an imbalance of under 0.2 electron followed the gradient poorly.", "The gradient at Pd1, Pd2, Pd3 and Pd4 is what is left of large parts that cancel. In our repeats of gradients over 0.3 × 10²¹ V/m² that passed our other checks, our DFT code's and VASP's sizes differed by over a quarter at 3 of 36 sites of Pd and 12 of 55 of Pt.", "At Pd1, Pd2, Pd3, Pd4 and Ag, a coarser mesh of k-points may change the gradient by up to a quarter, or by 0.04 × 10²¹ V/m² where it is small.", "Where the asymmetry is near 1, Vzz's sign and axis say little."]}, "run_times": {"this_property": ["Our DFT code, r²SCAN single point with electric field gradients, 2 runs (11 atoms, 800 eV cutoff): 70 s (450 k-points) and 1.9 min (1,024 k-points) on 16 vCPUs (Intel Xeon).", "Our DFT code, r²SCAN single point (11 atoms, 450 k-points): 36 s on 16 vCPUs (Intel Xeon).", "Together these used 59 vCPU-minutes."]}}